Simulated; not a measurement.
{"formula": "Gd3ONSe2", "space_group": "C2/m", "property": "effective masses", "method": {"name": "r²SCAN without spin–orbit coupling or phonons, as the bare bands' conductivity masses, averaged over each edge's carriers at 300 K", "program": "The DFT code and BoltzTraP2 26.3.1", "known_error": "We have no test on magnets, whose masses depend strongly on the functional."}, "notes": ["A carrier's mass is the harmonic mean over directions.", "The distance to the next band is the least at one k-point, among the states within 0.1 eV of the edge.", "Spin–orbit coupling on its heavy atoms can change the masses markedly.", "The moments are held in their order, which a real crystal may have lost at 300 K. Another order, even of nearly the same energy, can halve or double a heavy mass.", "The remaining notes are on the crystal's structure and ground state.", "The gap in r²SCAN is typically 20 to 30% too narrow, by our tests.", "r²SCAN can choose the wrong magnetic order, or give one to a crystal that really has none."], "caution": "The crystal's structure or ground state is in some doubt; see the notes after the results.", "structure": {"cell": {"a": 15.625, "b": 3.953, "c": 9.8, "beta": 97.49}, "sites": [["Gd", "4i", 0.0448, 0, 0.2611], ["Gd", "4i", 0.1963, 0, 0.6745], ["Gd", "4i", 0.3912, 0, 0.054], ["O", "4i", 0.4647, 0, 0.8608], ["N", "4i", 0.0972, 0, 0.8115], ["Se", "4i", 0.2124, 0, 0.1504], ["Se", "4i", 0.3714, 0, 0.5267]], "relaxed_in": "r²SCAN", "starting_structure": "a calculated one from the Materials Project"}, "values": {"electron_mass_mₑ": 1.1, "electron_masses_by_direction_mₑ": {"along b": 0.4, "at 3° from a": 3.2, "at 3° from the normal to the ab plane": 27}, "electron_density_of_states_mass_mₑ": 1.5, "effective_density_of_conduction_states_at_300_K_per_cm3": 4.8e+19, "distance_to_the_next_conduction_band_of_its_spin_eV": 0.05, "hole_mass_mₑ": 1.6, "hole_masses_by_direction_mₑ": {"along b": 0.94, "at 10° from a": 1.9, "at 10° from the normal to the ab plane": 3.9}, "hole_density_of_states_mass_mₑ": 2.8, "effective_density_of_valence_states_at_300_K_per_cm3": 1.2e+20, "distance_to_the_next_valence_band_of_its_spin_eV": 0.0}, "ground_state": {"method": "r²SCAN", "program": "dft", "energy_above_hull_meV_per_atom": 1, "magnetic_order": "antiferromagnetic", "kind_of_order_is_decided_in_this_method": false}, "notes_on_the_results": {"notes": ["The magnetic cell is twice as large as the crystal's primitive cell. That folds the bands, so the next band can be the same one, brought from another wavevector.", "The remaining notes are on the crystal's structure and ground state.", "The magnetic order is undecided, since the lowest states are too close to rank with confidence."]}, "run_times": {"this_property": ["r²SCAN single point with band energies, 8 runs (28 atoms, 80 k-points, spin-polarised): from 73 s (bands at 43 k-points) to 2.6 min (bands at 160 k-points) on 16 vCPUs (AMD EPYC), summing to 16 min.", "BoltzTraP2, band interpolation and Boltzmann transport (28 atoms, 22 bands, 379 irreducible k-points): 9 s on 4 vCPUs (AMD EPYC).", "Together these used 4.2 vCPU-hours."]}}